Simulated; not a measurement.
{"formula": "Rb2Pa2S5", "space_group": "Cmce", "property": "magnetic ordering temperature, exchange couplings and magnons", "method": {"name": "r²SCAN+rVV10 fit to collinear orders' energies, with a classical Monte Carlo", "program": "The DFT code and UppASD 6.0.2", "known_error": "Our tests had too few crystals with such spins to give its error."}, "notes": ["These values belong to the calculated collinear order, which may well not be the real one, and another order would have others.", "The couplings are from the energies of collinear orders, with the relaxed crystal held. 19 runs were made, in cells of up to 36 atoms. The k-meshes have 24 to 48 points.", "The Curie–Weiss temperature is much rougher than an ordering temperature, and can have the wrong sign where couplings compete.", "With the same couplings, quantum spins S would have mean-field and Curie–Weiss temperatures (S + 1)/S times as large as these classical ones.", "The remaining notes are on the crystal's structure and ground state.", "Few compounds of Pa have been made, so a missing competing phase is likelier than usual.", "A partly filled 5f shell has several states in r²SCAN, and a calculation can end in one that is up to 0.1 eV per atom above the lowest, with another gap and another ranking of the magnetic orders.", "r²SCAN puts the filled 5f levels of protactinium too high and the empty ones too low, so the real gap may be much wider than r²SCAN's.", "The ground state's two gaps alone don't show whether spin–orbit coupling has inverted the bands.", "r²SCAN+rVV10 can choose the wrong magnetic order, or give one to a crystal that really has none."], "caution": "Some of these results are doubtful; see the notes after them.", "structure": {"cell": {"a": 15.939, "b": 7.631, "c": 7.634}, "sites": [["Rb", "8d", 0.2085, 0, 0], ["Pa", "8f", 0, 0.1599, 0.3401], ["S", "4a", 0, 0, 0], ["S", "16g", 0.1087, 0.146, 0.6458]], "relaxed_in": "r²SCAN+rVV10", "starting_structure": "a calculated one from the Alexandria database"}, "values": {"curie_temperature_K": null}, "ground_state": {"method": "r²SCAN+rVV10", "program": "dft", "energy_above_hull_meV_per_atom": 0, "magnetic_order": "ferromagnetic", "kind_of_order_is_decided_in_this_method": false}, "notes_on_the_results": {"notes": ["Because of the f moments of Pa, none of the figures below is given as a value.", "They are fitted to E = −Σ J e·e over pairs of unit vectors, so a positive J favours parallel spins. There are 9 couplings, out to 8.1 Å, which take in those of longer bonds. Of the couplings, 1 is too small to tell from none, and taken as none. The fit misses the energies by 0.99 meV per spin, where those energies span 46 meV per spin. With only 8 of the couplings it misses by 2.1, so the others may be standing in for something else, and the results are rough. The spins are Pa 1.0 μB, by the orders' net moments. Spin–orbit coupling is left out, and the functional describes the f moments of Pa badly, so what follows may be far from the truth.", "The chief couplings in meV, each with the first atom's number of such neighbours: Pa–Pa +25.8 (1 at 3.45 Å), +12.4 (2 at 4.06 Å), +3.2 (2 at 4.06 Å), −2.0 (1 at 5.74 Å), −1.9 (1 at 5.74 Å), +7.7 (2 at 7.33 Å), −3.1 (1 at 7.33 Å), −1.5 (2 at 7.33 Å).", "All of one atom's couplings add up to: Pa +62.5 meV.", "In the model this order is stable against every small turn, so no spiral, canting or other order lies lower.", "In a classical Monte Carlo (UppASD) it orders at 68 K, against 242 K in mean field. In one direction its order has next to no stiffness, since its layers or chains are hardly coupled or since couplings cancel, and a lone layer or chain of such spins never quite orders. So the Monte Carlo's figure is only an estimate: the temperature at which the order spreads across the finite sample that was simulated, or across one of its layers. Whether and where the real crystal orders would depend on its anisotropy and on quantum fluctuations, which are left out. The Curie–Weiss temperature is +242 K for these classical spins.", "Magnons, by UppASD's linear spin-wave theory without anisotropy: their band is 212 meV wide, and some spins twist almost freely, at least in one direction, so no stiffness is given for the long waves.", "The remaining notes are on the crystal's structure and ground state.", "The ground state's moments on protactinium are the spins alone, without the orbital moments that spin–orbit coupling brings. The real moments on protactinium, and their order, may be quite different, or they may vanish.", "The magnetic order is undecided, since the lowest states are too close to rank with confidence."]}, "run_times": {"this_property": ["r²SCAN+rVV10 single point, 19 runs (spin-polarised): from 12 s (18 atoms, 48 k-points) to 58 s (36 atoms, 24 k-points) on 16 vCPUs, summing to 9.7 min.", "UppASD, classical Heisenberg Monte Carlo temperature scan with the model's ground state and spin waves (4 spins and 24 couplings per cell, supercells of some thousands of spins): 47 s on 16 vCPUs (Intel Xeon).", "Together these used 2.8 vCPU-hours."]}}